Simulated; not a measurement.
{"formula": "FrMgGaF6", "space_group": "Imma", "property": "refractive index and optical absorption", "method": {"name": "r²SCAN by independent particles, moved to HSE06's gap, without excitons, local fields, phonons or spin–orbit coupling", "program": "dft", "known_error": "In our tests on 54 crystals with direct gaps over 1.2 eV, it missed the refractive index measured below the gap by 3% on average, while Abbe numbers were about a quarter too high, and absorption near the edge was often only half the measured."}, "notes": ["The onsets rest on HSE06's gap, which is too narrow in such halides, and leave out excitons, which lower a real edge and so take back part of that error. In our tests on five, that gap lay from 1.5 eV under the measured edge of absorption to 0.3 above it.", "The remaining notes are on the crystal's structure and ground state.", "Nearly all the compounds of Fr from which the hull is built are copies of like elements' compounds, so a missing competing phase is likelier than usual.", "The gap of a halide in r²SCAN is typically 25 to 35% too narrow, by our tests."], "caution": "Some of these results are doubtful; see the notes after them.", "structure": {"cell": {"a": 7.264, "b": 7.289, "c": 10.274}, "sites": [["Fr", "4e", 0, 0.25, 0.6193], ["Mg", "4c", 0.25, 0.25, 0.25], ["Ga", "4a", 0, 0, 0], ["F", "4e", 0, 0.25, 0.3183], ["F", "4e", 0, 0.25, 0.937], ["F", "16j", 0.184, 0.054, 0.1216]], "relaxed_in": "r²SCAN", "starting_structure": "a guess, made by putting other elements into another crystal's structure, with its cell estimated from like compounds, by learned potentials and a fit to DFT's volumes"}, "values": {"refractive_index_at_long_wavelengths": 1.48, "electronic_permittivity": 2.18, "refractive_index_at_589_nm": 1.49, "refractive_index_at_589_nm_by_polarisation": {"along a": 1.49, "along b": 1.48, "along c": 1.49}, "birefringence_at_long_wavelengths": 0.002, "birefringence_at_589_nm": 0.002, "abbe_number": 98, "onset_of_direct_absorption_at_1_per_μm_eV": 8.23, "onset_above_band_gap_eV": 0.23, "onset_of_direct_absorption_at_10_per_μm_eV": 9.26, "direct_absorption_at_589_nm_per_μm": 0, "efficiency_of_an_ideal_solar_cell_0.5_μm_thick_by_direct_absorption_percent": 0.0}, "ground_state": {"method": "r²SCAN", "program": "dft", "energy_above_hull_meV_per_atom": 0, "magnetic_order": "none"}, "notes_on_the_results": {"notes": ["Every transition is moved up by 1.37 eV, which makes the least direct gap 8.11 eV, as in HSE06. The band gap in HSE06 is 8.00 eV, and without phonons nothing is absorbed between the two.", "The transition across r²SCAN's least direct gap, at Γ, is forbidden or nearly so: its Kane energy 2|p|²/m is under 0.01 eV. The first transition at that point whose mean Kane energy is 1 eV or more lies 0.09 eV higher.", "Some polarisation reaches 1 per μm at 8.19 eV, and at 8.52 eV all of them do, a spread of 0.33 eV. By axis, it is first reached at 8.52 eV along a, 8.19 eV along b and 8.22 eV along c.", "Up to 15 eV, the mean ε₂, smoothed by 0.1 eV, has a peak of 4.4 at 14.8 eV.", "Spin–orbit coupling, which is left out, narrows the least direct gap by 0.18 eV, and may move the onsets by as much."]}, "run_times": {"this_property": ["HSE06 single point with band energies (18 atoms, 3×3×3 k-mesh, bands at 6 k-points): 32 s on 32 vCPUs (Intel Xeon).", "r²SCAN single point with independent-particle optics, 2 runs (18 atoms, 72 k-points): 37 s (1 k-point for the optics, 43 empty bands) and 8.8 min (66 empty bands, k·p interpolation between the k-points) on 4 vCPUs (Intel Xeon).", "Together these used 55 vCPU-minutes."]}}